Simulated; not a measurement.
{"formula": "Ta3Mn2Rh", "space_group": "P4/mmm", "property": "electric field gradients and quadrupole couplings", "method": {"name": "r²SCAN", "program": "dft", "known_error": "In our tests on 74 crystals, none a known magnet or with a U, 83 quadrupole couplings lay typically 10% from the measured ones, but small ones can be far off, and in four salts with nearly degenerate d orbitals Fe's Mössbauer splittings were mostly 1.6 to 3 times too large."}, "notes": ["The gradients are for atoms at rest. Vzz is the tensor's principal value of largest size. A coupling is the size of eQVzz/h, for the isotope's tabulated quadrupole moment Q (Stone, IAEA, INDC(NDS)-0833, 2021). A site's number counts its element's sites in the structure's order.", "Spin–orbit coupling is left out, which can move the gradients at and beside Ta. In our tests it moved some heavy elements' by next to nothing, and Bi's in Bi₂Se₃ by over half.", "The gradients are those of the magnetic state, whose order, uneven filling of the orbitals or slight distortion can give a site a gradient or an asymmetry that the structure's symmetry forbids. Where it makes a site's atoms differ, the largest is given. An NQR line leaves out the hyperfine field of that order, which would split it."], "caution": "Some of these results are doubtful; see the notes after them.", "values": {"sites": {"Ta1": {"Vzz_1e21_V_per_m2": -3.45, "asymmetry": 0.0, "isotope": "181Ta", "quadrupole_coupling_size_MHz": 265, "highest_NQR_line_MHz": 56.7}, "Ta2": {"Vzz_1e21_V_per_m2": 1.08, "asymmetry": 0.0, "isotope": "181Ta", "quadrupole_coupling_size_MHz": 82.6, "highest_NQR_line_MHz": 17.7}, "Mn": {"Vzz_1e21_V_per_m2": 0.49, "asymmetry": 0.0, "Vzz_axis": "along c", "isotope": "55Mn", "quadrupole_coupling_size_MHz": 3.93, "highest_NQR_line_MHz": 1.18}, "Rh": {"Vzz_1e21_V_per_m2": -2.85, "asymmetry": 0.0}}}, "structure": {"cell": {"a": 3.013, "c": 9.718}, "sites": [["Ta", "1a", 0, 0, 0], ["Ta", "2g", 0, 0, 0.3153], ["Mn", "2h", 0.5, 0.5, 0.1586], ["Rh", "1d", 0.5, 0.5, 0.5]], "relaxed_in": "r²SCAN", "starting_structure": "a calculated one from the Alexandria database"}, "ground_state": {"method": "r²SCAN", "program": "dft", "energy_above_hull_meV_per_atom": 95, "magnetic_order": "antiferromagnetic"}, "notes_on_the_results": {"notes": ["At Mn, a coarser mesh of k-points changes the gradient by 18%.", "By Löwdin's projections, Mn's d orbitals hold 5.98 electrons, and dxy + dx²−y² − (dxz + dyz)/2 − dz² is −0.05, with z along the axis of Vzz. These counts move charge from anions to cations, so they compare only between sites with like neighbours, and to about 0.03 electron. A positive imbalance makes Vzz more positive, but uneven p orbitals, which aren't counted, often outweigh it.", "At Ta1, Ta2 and Rh, a coarser mesh of k-points may change the gradient by up to a quarter, or by 0.04 × 10²¹ V/m² where it is small.", "The remaining notes are on the crystal's structure and ground state.", "DFT often gives a metal weak moments that the real one lacks, so this one's may not be real."]}, "run_times": {"this_property": ["r²SCAN single point with electric field gradients, 2 runs (12 atoms, spin-polarised): 25 s (512 k-points) and 40 s (1,156 k-points) on 16 vCPUs (AMD EPYC).", "r²SCAN single point (12 atoms, 512 k-points, spin-polarised): 33 s on 16 vCPUs (AMD EPYC).", "Together these used 26 vCPU-minutes."]}}